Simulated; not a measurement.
{"material": "amorphous Si₅₃C₄₇ at 2.259 g/cm³", "family": "covalent amorphous films", "design": {"base": "C", "second": "Si", "second_percent": 53, "third": null, "third_percent": 0, "fourth": null, "fourth_percent": 0, "packing": 88}, "nominal_atomic_percent": {"C": 47.0, "Si": 53.0}, "method": "One cell of this glass, which learned potentials quenched from the melt and DFT then relaxed. One cell's values scatter about the glass's. Springs hindered gas molecules from forming while it was hot, and where there is Si they also hinder any O from bonding to C or H. The density is an input. So fast a quench leaves far more dangling bonds than a real film has, and the composition may really crystallise or unmix. VASP then calculated the cells in r²SCAN+rVV10 at one k-point, without spin. A cell counts as relaxed if no force is over 0.15 eV/Å. A learned potential proposes how the ions follow a strain or a field, and directions in which it slides are pinned. That can leave one cell's modulus a fifth too high. The moduli are Voigt's averages, an upper bound. Neighbours are counted within 0.4 Å of the sum of their covalent radii but not across four-membered rings, and their means are over the atoms other than hydrogen. The mean bond length averages each kind of bond's median, and leaves out bonds to hydrogen. The formation energy is from the elements' crystals and molecules, whose runs had their own cutoff and k-meshes, with no correction. The electrons' responses are plain r²SCAN's. The spectrum is of independent electrons on a finer mesh, with the empty bands raised by HSE06's shift. The index is at 633 nm, from ε∞ in a finite field, with that spectrum's dispersion. A defect's absorption can pull a cell's index below √ε∞.", "check_against_measurements": {"summary": "Against measurements on deposited films, at their measured densities, this method's mean error, and its root-mean-square error in a change, were: Young's modulus 15% high and 31% (9 cases, and 4 with no value); index 31% high and 76% (10 cases, and 7 with no value); dielectric constant κ 4% low and 23% (13 cases, and 1 with no value). Over amorphous materials of all sorts, they were 1% high and 2% for 50 bond lengths, and 1% high and 13% for 53 coordination numbers. The index did no better than predicting no change. No formation energy or thermal conductivity was compared.", "properties": {"Young's modulus": {"bar": "missed, with an error in a change of 31%, against a bar of 22% and 143% for predicting no change", "least_change_taken_as_resolved": "37%"}, "dielectric constant κ": {"bar": "missed, with an error in a change of 23%, against a bar of 15% and 40% for predicting no change", "least_change_taken_as_resolved": "27%"}, "mean bond length": {"bar": "missed, with an error in a change of 2.7% among films, against a bar of 2% and 22% for predicting no change", "least_change_taken_as_resolved": "4%"}, "mean coordination number": {"bar": "missed, with an error in a change of 13% (15% among films), against a bar of 10% and 69% for predicting no change", "least_change_taken_as_resolved": "17%"}}, "failed": {"refractive index": "an error in a change of 76%, against a bar of 3.5% and 18% for predicting no change"}}, "atoms_in_the_cell": {"C": 47, "Si": 53}, "density_g_per_cm3": 2.259, "youngs_modulus_gpa": 168.576, "mean_coordination": 3.72, "mean_bond_length_angstrom": 1.948, "formation_energy_ev_per_atom": 0.374, "pressure_gpa": -9.443, "bulk_modulus_gpa": 79.103, "shear_modulus_gpa": 73.626, "hse06_gap_between_levels_at_gamma_ev": 0.476, "failures": ["It gave no response to a field. Its gap in r²SCAN is under 0.25 eV, which is too narrow for a finite field."], "structure_from_the_learned_potential": {"cubic_cell_side_angstrom": 11.47, "positions_angstrom": {"C": [[4.475, 6.57, 7.387], [6.297, 9.071, 0.891], [7.971, 7.076, 7.681], [4.323, 5.038, 1.569], [9.285, 3.656, 3.194], [11.458, 1.462, 3.763], [2.592, 1.175, 6.157], [5.895, 7.158, 10.028], [7.861, 3.301, 6.301], [3.199, 8.1, 11.25], [1.963, 8.204, 8.247], [2.491, 11.055, 3.865], [5.255, 1.262, 4.36], [3.891, 9.413, 6.091], [10.397, 4.872, 7.567], [8.782, 5.757, 4.962], [0.781, 3.96, 10.129], [0.129, 6.858, 9.72], [2.045, 6.746, 1.74], [8.189, 0.679, 3.748], [10.359, 9.627, 9.174], [11.184, 6.556, 3.438], [8.663, 8.428, 2.8], [11.271, 9.562, 3.733], [7.446, 6.081, 2.14], [8.94, 9.66, 5.577], [4.206, 8.337, 3.275], [8.794, 7.676, 11.054], [5.832, 4.297, 8.89], [0.307, 4.395, 4.971], [3.073, 2.824, 3.625], [11.014, 2.238, 7.056], [4.641, 3.779, 6.101], [7.281, 3.889, 0.379], [2.622, 6.249, 4.951], [2.207, 4.123, 7.439], [11.212, 8.465, 0.783], [11.032, 7.56, 6.415], [6.381, 3.528, 3.334], [6.318, 10.087, 3.982], [10.482, 5.298, 0.801], [1.215, 3.944, 1.923], [0.621, 10.694, 6.024], [6.538, 7.593, 5.259], [8.601, 3.063, 9.134], [3.161, 5.682, 10.049], [6.631, 0.794, 1.204]], "Si": [[0.61, 11.146, 4.03], [6.173, 4.697, 1.805], [5.064, 8.258, 11.123], [6.607, 1.555, 2.897], [10.534, 6.929, 11.294], [0.248, 3.989, 0.312], [6.293, 6.412, 6.702], [7.822, 6.967, 3.874], [3.425, 5.279, 6.367], [0.648, 0.991, 6.467], [0.383, 3.849, 6.748], [0.11, 8.188, 8.278], [9.327, 11.011, 8.681], [2.551, 10.643, 5.793], [8.468, 1.484, 9.866], [3.372, 1.108, 4.346], [9.378, 3.188, 7.445], [3.161, 6.849, 3.325], [8.764, 4.652, 1.564], [11.285, 5.155, 9.132], [6.312, 4.086, 7.002], [6.647, 0.214, 4.957], [9.816, 9.308, 10.96], [7.697, 8.531, 6.496], [10.251, 5.038, 4.093], [7.755, 7.773, 1.238], [6.808, 2.065, 11.398], [9.507, 6.336, 6.692], [3.073, 3.85, 2.147], [2.482, 4.068, 9.385], [0.768, 6.332, 5.033], [7.48, 4.411, 9.919], [8.234, 9.998, 3.828], [7.921, 4.0, 4.585], [4.895, 3.097, 4.422], [10.833, 9.309, 5.504], [10.586, 8.314, 2.661], [3.052, 9.818, 2.634], [4.672, 2.831, 9.383], [7.951, 10.801, 6.786], [2.149, 7.243, 9.747], [1.051, 3.081, 3.691], [5.334, 9.651, 2.407], [7.319, 10.702, 0.507], [4.825, 5.94, 9.145], [9.691, 1.826, 3.582], [3.39, 8.121, 7.192], [7.7, 6.865, 9.641], [1.782, 8.502, 1.084], [0.545, 5.737, 2.058], [5.156, 8.824, 4.836], [3.355, 6.211, 0.423], [3.443, 2.617, 7.098]]}}, "structure_relaxed_by_dft": {"cubic_cell_side_angstrom": 11.47, "positions_angstrom": {"C": [[4.463, 6.578, 7.396], [6.31, 9.095, 0.867], [7.941, 7.066, 7.689], [4.32, 5.13, 1.649], [9.25, 3.669, 3.197], [11.431, 1.464, 3.72], [2.555, 1.192, 6.121], [5.895, 7.119, 10.042], [7.818, 3.316, 6.288], [3.209, 8.097, 11.254], [1.973, 8.208, 8.256], [2.464, 11.039, 3.864], [5.228, 1.26, 4.382], [3.892, 9.41, 6.094], [10.34, 4.868, 7.585], [8.756, 5.763, 4.973], [0.724, 3.937, 10.126], [0.149, 6.848, 9.705], [2.013, 6.742, 1.696], [8.169, 0.671, 3.779], [10.382, 9.599, 9.152], [11.155, 6.567, 3.437], [8.657, 8.457, 2.794], [11.258, 9.561, 3.742], [7.453, 6.1, 2.154], [8.938, 9.636, 5.595], [4.208, 8.323, 3.236], [8.793, 7.666, 11.042], [5.795, 4.219, 8.911], [0.277, 4.405, 4.975], [3.064, 2.82, 3.612], [10.997, 2.235, 7.069], [4.611, 3.826, 6.057], [7.396, 3.912, 0.417], [2.616, 6.23, 4.883], [2.162, 4.177, 7.397], [11.213, 8.475, 0.771], [11.027, 7.548, 6.421], [6.36, 3.524, 3.335], [6.314, 10.069, 3.99], [10.488, 5.313, 0.81], [1.205, 3.962, 1.941], [0.61, 10.682, 6.049], [6.514, 7.569, 5.259], [8.599, 3.044, 9.129], [3.138, 5.679, 10.053], [6.807, 0.803, 1.261]], "Si": [[0.581, 11.153, 4.042], [6.185, 4.707, 1.827], [5.074, 8.277, 11.089], [6.587, 1.552, 2.974], [10.541, 6.912, 11.285], [0.244, 3.985, 0.328], [6.276, 6.42, 6.742], [7.817, 6.986, 3.883], [3.408, 5.321, 6.33], [0.641, 0.974, 6.496], [0.346, 3.858, 6.738], [0.124, 8.162, 8.254], [9.399, 11.005, 8.63], [2.537, 10.63, 5.773], [8.778, 1.48, 9.901], [3.336, 1.104, 4.32], [9.352, 3.19, 7.426], [3.212, 6.78, 3.243], [8.795, 4.723, 1.594], [11.251, 5.148, 9.134], [6.275, 4.063, 7.007], [6.592, 0.173, 4.993], [9.876, 9.252, 10.929], [7.686, 8.524, 6.501], [10.228, 5.049, 4.105], [7.762, 7.775, 1.239], [7.528, 2.06, 0.239], [9.492, 6.34, 6.697], [3.052, 3.902, 2.192], [2.395, 4.12, 9.34], [0.768, 6.334, 5.015], [7.487, 4.376, 9.93], [8.231, 10.013, 3.854], [7.881, 4.017, 4.552], [4.872, 3.101, 4.416], [10.823, 9.299, 5.521], [10.579, 8.315, 2.665], [3.068, 9.824, 2.62], [4.444, 2.856, 9.127], [7.918, 10.778, 6.798], [2.152, 7.253, 9.758], [1.018, 3.076, 3.683], [5.334, 9.625, 2.41], [7.386, 10.664, 0.533], [4.801, 5.929, 9.151], [9.669, 1.829, 3.578], [3.416, 8.155, 7.231], [7.692, 6.85, 9.642], [1.78, 8.509, 1.079], [0.53, 5.752, 2.066], [5.133, 8.801, 4.827], [3.331, 6.211, 0.418], [3.383, 2.662, 6.98]]}}, "run_times": ["melt and quenches on learned NEPs in LAMMPS, and an anneal on PET-MAD-S 1.6, 6 runs (100 atoms): 2,216 to 4,347 s each on 4 vCPUs (AMD EPYC, Intel Xeon).", "r²SCAN+rVV10 relaxation in VASP, 5 runs (100 atoms): 418 to 1,612 s each on 16 vCPUs (AMD EPYC, Intel Xeon).", "r²SCAN response to a field in VASP, with no result, 2 runs: 42 to 52 s each on 16 vCPUs (Intel Xeon).", "r²SCAN+rVV10 elastic constants in VASP, 5 runs (100 atoms): 700 to 1,112 s each on 16 vCPUs (AMD EPYC, Intel Xeon).", "HSE06 levels in VASP, 3 runs (100 atoms): 110 to 172 s each on 16 vCPUs (AMD EPYC).", "r²SCAN optical spectrum in VASP, 3 runs (100 atoms): 472 to 583 s each on 16 vCPUs (AMD EPYC).", "r²SCAN response to a field in VASP (100 atoms): 1,251 s on 16 vCPUs (Intel Xeon).", "r²SCAN response to a field in VASP (again, by damped steps, as the Born charges had missed their sum rule) (100 atoms): 10,129 s on 16 vCPUs (AMD EPYC).", "r²SCAN+rVV10 force constants in VASP (100 atoms): 728 s on 16 vCPUs (AMD EPYC)."]}